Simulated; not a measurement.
{"material": "amorphous SiO₂/largely crystalline HfO₂ with an oxide layer of 75% Nb and 25% Lu", "family": "dipole layers between amorphous silica and largely crystalline hafnia", "design": {"dopant": "Lu", "codopant": "Nb", "share": 75}, "added_cations_1e14_per_cm2": {"Lu": 1.81, "Nb": 5.44}, "method": "Learned potentials made this structure. NEP89 quenched the two films, and PET-MAD relaxed them, and then, with every mass set to 25 u, melted the middle of the stack at 5000 K, held it at 3200 K for 4.5 ps, cooled it to 1400 K in 9 ps and then to 100 K, and relaxed it. r²SCAN at 500 eV (PAW, Γ point, dipole correction) then relaxed it for up to 12 steps, towards 0.12 eV/Å. Atoms tagged 0 stayed where the potentials put them, and those tagged 2 moved as one body. The undoped stacks' and crystalline oxides' values were calculated beforehand in the DFT code, with the same PAW files. A threshold shift is the vacuum step of a blank, which is the same stack with a layer of HfO₂, less this stack's.", "check_against_measurements": "This method missed its check: for six elements, differences between mean shifts were 0.32 V off, where 0.25 was allowed and predicting no change gives 0.44. That supports a large change's direction, and not its size. The other quantities are unchecked. No measured shift was compared for Lu. No measured shift was compared for Nb.", "limits": "There is no silicon channel, gate metal or fixed charge, and the layer was put at the interface by hand. The potentials have no explicit long-range electrostatics. PET-MAD's energies favour large dipoles more than r²SCAN's do, so it probably exaggerates differences between layers. The slab's free faces can set its gap. The melt's height is fixed by an assumed volume for each oxide, which the added thickness mostly repeats.", "note": "This is one small glass. Its step scatters from glass to glass by 0.6 to 1.2 V, depending on the layer, so only the mean of many is a prediction. A state's shares are as the DFT code divides it among the atoms, and another division would give other shares.", "zero_of_the_shifts": "The blank only adds HfO₂ to HfO₂, which should shift nothing, yet its vacuum step lies 0.26 ± 0.05 V from that of the stack with no layer, for an unknown cause. So the zero of these shifts is unsure by about that much, and those from the blank were mostly more negative than the measured ones. This layer's mean shift is negative from the blank and positive from the stack with no layer, so the calculation doesn't show which way it moves a threshold.", "threshold_shift_of_all_cells_V": {"mean": -0.07, "standard_error": 0.066, "cells": 128, "mean_from_the_stack_with_no_layer": 0.194}, "r2SCAN": {"vacuum_step_hafnia_less_silica_eV": -2.168, "slab_gap_eV": 3.227, "highest_filled_state_shares": {"O": 0.95, "Si": 0.05, "Hf": 0.0, "Nb": 0.0, "Lu": 0.0}, "lowest_empty_state_shares": {"O": 0.32, "Si": 0.0, "Hf": 0.05, "Nb": 0.62, "Lu": 0.01}, "threshold_shift_V": 0.224, "largest_force_left_eV_per_angstrom": 0.086, "dopants": {"Lu": {"effective_coordination_number": 4.66, "oxygen_bond_angstrom": 2.18, "share_of_its_oxygens_on_Si": 0.5, "share_of_its_oxygens_on_Hf": 0.3}, "Nb": {"effective_coordination_number": 5.01, "oxygen_bond_angstrom": 1.939, "share_of_its_oxygens_on_Si": 0.25, "share_of_its_oxygens_on_Hf": 0.64}}, "Si_O_Si_bridges": 43, "oxygens_on_one_Si": 11, "O_O_bonds": 0}, "structure_from_the_learned_potentials": {"cell_angstrom": [10.5, 10.5, 30.0], "elements": "O O O O O Si Si O Si Si Si Si O O O O O O Si O O O Si O Si Si O Si Si O O O O O O Si O O O O Si O O O O Si Si Si O O O Si Si Si O O O O O O O Si O O O Si O O Si Si O O Hf Hf O Hf Hf O Hf O O O O O Hf O O O O Hf O O Hf Hf Hf Hf Hf O Hf O O Hf Hf O O O O O O O O Hf O O Hf O Hf O O O O O Hf O O Hf O O O O O Hf O O O O Hf O Hf O O O Hf O O O Nb O Nb O O O Nb O O Lu O O Lu O O Nb O Nb O O O Nb O O", "tags": "11100010101011010011110001001100010111001110101101010011110111000111000021212112221112111112212111112221211122222222222121111112212221112112122211111111111111111111111111", "positions_angstrom": [[7.702, 0.374, 10.384], [1.231, 7.62, 10.092], [9.317, 0.301, 12.66], [3.056, 2.138, 5.525], [9.836, 2.84, 7.818], [6.588, 8.017, 8.774], [9.545, 9.147, 12.12], [6.633, 6.939, 7.57], [2.649, 8.196, 9.598], [5.746, 5.693, 7.082], [6.072, 4.139, 11.192], [9.728, 3.36, 6.263], [9.836, 9.466, 10.536], [4.882, 2.801, 17.281], [7.892, 8.933, 8.62], [3.061, 8.326, 13.524], [4.562, 0.267, 6.692], [6.863, 2.815, 7.758], [7.9, 6.29, 10.958], [4.7, 5.042, 11.392], [9.465, 6.609, 10.709], [6.757, 7.359, 10.282], [1.737, 2.535, 6.358], [1.404, 1.349, 7.435], [3.181, 6.99, 6.938], [0.564, 5.982, 10.335], [0.522, 5.616, 8.767], [4.098, 9.515, 7.559], [2.23, 1.922, 12.738], [0.084, 8.423, 13.077], [2.936, 9.624, 8.71], [5.341, 8.984, 8.448], [10.031, 4.957, 6.388], [2.559, 0.354, 12.339], [1.696, 6.51, 6.536], [10.377, 2.853, 11.137], [3.48, 8.629, 10.99], [6.592, 3.758, 12.67], [3.284, 7.019, 8.572], [5.412, 4.876, 8.444], [5.919, 0.244, 13.857], [0.44, 1.887, 9.935], [7.316, 4.872, 10.413], [1.871, 3.975, 7.127], [5.296, 1.227, 14.961], [6.883, 3.196, 6.163], [3.168, 4.697, 11.823], [1.91, 1.907, 15.778], [3.531, 8.483, 6.436], [3.043, 3.058, 11.901], [0.426, 2.668, 5.403], [3.386, 9.455, 12.378], [5.512, 3.273, 8.558], [0.095, 1.511, 8.39], [2.103, 5.541, 10.996], [8.028, 8.692, 12.267], [10.487, 4.415, 10.957], [2.982, 5.237, 13.388], [6.562, 4.777, 6.033], [6.945, 1.09, 12.901], [8.798, 2.492, 11.422], [8.744, 9.996, 9.45], [9.449, 0.382, 8.292], [4.343, 6.039, 6.358], [8.344, 2.953, 5.555], [8.103, 1.088, 11.764], [5.628, 2.938, 10.147], [7.454, 6.192, 12.554], [0.892, 5.282, 7.228], [4.426, 1.811, 6.316], [4.299, 2.592, 7.739], [5.72, 2.302, 5.468], [7.364, 1.786, 24.167], [0.485, 1.722, 20.669], [2.111, 0.643, 24.587], [7.332, 6.206, 20.198], [3.863, 1.793, 24.167], [5.642, 10.064, 20.807], [5.241, 8.617, 19.277], [2.108, 5.896, 24.595], [0.36, 3.046, 22.588], [9.111, 8.336, 24.536], [7.22, 7.989, 19.114], [8.216, 10.27, 18.435], [2.148, 3.644, 18.537], [5.616, 0.643, 24.59], [4.758, 7.604, 17.581], [6.624, 5.282, 18.482], [2.136, 0.614, 21.138], [7.457, 0.828, 20.155], [9.065, 1.739, 20.659], [0.358, 5.572, 22.78], [3.859, 7.046, 24.164], [9.246, 1.125, 14.634], [9.112, 9.704, 23.058], [0.236, 5.519, 20.37], [3.933, 6.009, 20.633], [5.632, 4.735, 20.868], [5.53, 3.493, 19.147], [3.807, 5.041, 18.814], [9.109, 5.894, 24.597], [0.36, 1.789, 24.168], [5.612, 9.708, 23.062], [0.501, 9.76, 19.365], [5.611, 5.899, 24.594], [5.59, 7.202, 20.713], [5.189, 6.91, 14.572], [0.587, 3.585, 19.874], [7.363, 0.321, 22.769], [5.61, 3.085, 24.542], [9.112, 3.081, 24.55], [2.11, 9.71, 23.058], [2.108, 8.338, 24.53], [0.36, 8.298, 22.578], [7.362, 7.044, 24.167], [0.36, 0.325, 22.772], [9.11, 4.454, 23.075], [7.37, 3.044, 22.588], [5.607, 8.339, 24.536], [7.208, 7.613, 16.27], [3.862, 8.298, 22.578], [6.968, 2.094, 18.454], [5.856, 6.176, 16.588], [3.765, 10.293, 19.126], [3.807, 5.743, 16.236], [2.751, 6.835, 17.686], [5.888, 10.15, 17.453], [7.366, 8.293, 22.58], [3.86, 5.571, 22.781], [9.424, 8.375, 17.327], [3.864, 0.324, 22.774], [5.611, 4.459, 23.072], [2.113, 3.084, 24.542], [5.858, 2.071, 20.623], [1.265, 5.648, 18.511], [7.787, 0.997, 16.043], [0.359, 7.046, 24.164], [1.953, 8.685, 17.47], [4.079, 1.067, 20.767], [9.11, 0.638, 24.588], [8.736, 9.69, 20.867], [7.363, 5.57, 22.781], [2.108, 4.457, 23.071], [3.863, 3.046, 22.585], [9.167, 9.567, 15.194], [3.6, 2.671, 19.63], [7.861, 9.33, 16.571], [6.617, 9.491, 14.606], [3.28, 6.654, 14.521], [2.126, 5.216, 21.089], [1.729, 6.956, 15.609], [8.922, 4.866, 20.927], [7.84, 4.625, 13.988], [6.712, 4.714, 15.44], [8.766, 3.019, 14.281], [6.308, 7.969, 13.027], [0.664, 2.269, 12.48], [2.564, 2.081, 14.312], [10.233, 7.608, 14.984], [9.136, 5.873, 14.542], [0.398, 1.367, 15.558], [6.01, 1.399, 16.804], [1.944, 3.276, 16.626], [9.338, 8.862, 19.258], [3.296, 7.6, 19.606], [9.443, 7.041, 19.893], [4.956, 9.897, 12.772], [2.093, 10.344, 18.256], [2.648, 0.718, 16.644], [1.28, 1.596, 18.734]]}, "structure_after_r2SCAN": {"cell_angstrom": [10.5, 10.5, 30.0], "elements": "O O O O O Si Si O Si Si Si Si O O O O O O Si O O O Si O Si Si O Si Si O O O O O O Si O O O O Si O O O O Si Si Si O O O Si Si Si O O O O O O O Si O O O Si O O Si Si O O Hf Hf O Hf Hf O Hf O O O O O Hf O O O O Hf O O Hf Hf Hf Hf Hf O Hf O O Hf Hf O O O O O O O O Hf O O Hf O Hf O O O O O Hf O O Hf O O O O O Hf O O O O Hf O Hf O O O Hf O O O Nb O Nb O O O Nb O O Lu O O Lu O O Nb O Nb O O O Nb O O", "tags": "11100010101011010011110001001100010111001110101101010011110111000111000021212112221112111112212111112221211122222222222121111112212221112112122211111111111111111111111111", "positions_angstrom": [[7.683, 0.401, 10.325], [1.221, 7.673, 10.077], [9.359, 0.43, 12.532], [3.056, 2.138, 5.525], [9.836, 2.84, 7.818], [6.588, 8.017, 8.774], [9.564, 9.259, 12.106], [6.633, 6.939, 7.57], [2.653, 8.2, 9.574], [5.746, 5.693, 7.082], [6.093, 4.195, 11.155], [9.728, 3.36, 6.263], [9.834, 9.488, 10.509], [4.712, 3.016, 16.979], [7.892, 8.933, 8.62], [3.133, 8.526, 13.453], [4.562, 0.267, 6.692], [6.863, 2.815, 7.758], [7.926, 6.327, 10.91], [4.725, 5.11, 11.304], [9.47, 6.677, 10.659], [6.747, 7.408, 10.302], [1.737, 2.535, 6.358], [1.404, 1.349, 7.435], [3.181, 6.99, 6.938], [0.574, 6.042, 10.304], [0.522, 5.616, 8.767], [4.098, 9.515, 7.559], [2.221, 2.001, 12.578], [0.119, 8.578, 13.07], [2.936, 9.624, 8.71], [5.341, 8.984, 8.448], [10.031, 4.957, 6.388], [2.536, 0.441, 12.147], [1.696, 6.51, 6.536], [10.375, 2.946, 11.074], [3.523, 8.616, 10.94], [6.593, 3.861, 12.647], [3.284, 7.019, 8.572], [5.412, 4.876, 8.444], [5.864, 0.396, 13.658], [0.462, 1.948, 9.91], [7.339, 4.92, 10.365], [1.871, 3.975, 7.127], [5.161, 1.405, 14.678], [6.883, 3.196, 6.163], [3.186, 4.749, 11.684], [1.833, 2.043, 15.569], [3.531, 8.483, 6.436], [3.051, 3.116, 11.737], [0.426, 2.668, 5.403], [3.407, 9.578, 12.236], [5.512, 3.273, 8.558], [0.095, 1.511, 8.39], [2.144, 5.578, 10.834], [8.056, 8.802, 12.306], [10.498, 4.514, 10.99], [2.926, 5.322, 13.222], [6.562, 4.777, 6.033], [7.025, 1.204, 12.838], [8.784, 2.589, 11.284], [8.738, 10.0, 9.431], [9.449, 0.382, 8.292], [4.343, 6.039, 6.358], [8.344, 2.953, 5.555], [8.127, 1.18, 11.646], [5.661, 2.956, 10.151], [7.47, 6.282, 12.495], [0.892, 5.282, 7.228], [4.426, 1.811, 6.316], [4.299, 2.592, 7.739], [5.72, 2.302, 5.468], [7.117, 1.892, 23.845], [0.218, 1.802, 20.276], [1.864, 0.748, 24.264], [7.128, 6.394, 19.958], [3.616, 1.899, 23.844], [5.422, 10.22, 20.524], [5.027, 8.774, 19.005], [1.861, 6.002, 24.272], [0.113, 3.152, 22.266], [8.864, 8.442, 24.213], [7.026, 8.161, 18.863], [8.019, 10.432, 18.146], [1.93, 3.812, 18.264], [5.368, 0.748, 24.267], [4.561, 7.788, 17.297], [6.429, 5.452, 18.261], [1.907, 0.825, 20.827], [7.22, 0.98, 19.858], [8.798, 1.907, 20.368], [0.111, 5.677, 22.457], [3.611, 7.152, 23.842], [9.164, 1.316, 14.472], [8.864, 9.81, 22.735], [0.006, 5.633, 20.052], [3.697, 6.166, 20.347], [5.369, 4.875, 20.592], [5.333, 3.663, 18.858], [3.595, 5.226, 18.528], [8.861, 6.0, 24.275], [0.113, 1.895, 23.845], [5.365, 9.813, 22.739], [0.24, 10.065, 19.16], [5.363, 6.004, 24.271], [5.36, 7.347, 20.417], [5.16, 6.938, 14.328], [0.326, 3.704, 19.553], [7.116, 0.427, 22.447], [5.363, 3.19, 24.219], [8.865, 3.187, 24.227], [1.863, 9.816, 22.736], [1.86, 8.443, 24.208], [0.113, 8.403, 22.255], [7.114, 7.149, 23.844], [0.113, 0.43, 22.449], [8.863, 4.559, 22.752], [7.123, 3.15, 22.266], [5.36, 8.444, 24.214], [7.052, 7.778, 16.075], [3.614, 8.404, 22.256], [6.772, 2.274, 18.178], [5.736, 6.32, 16.374], [3.547, 10.43, 18.882], [3.712, 5.871, 16.002], [2.58, 6.986, 17.409], [5.706, 10.344, 17.176], [7.118, 8.399, 22.257], [3.613, 5.676, 22.459], [9.249, 8.527, 17.094], [3.617, 0.43, 22.451], [5.364, 4.564, 22.749], [1.866, 3.19, 24.219], [5.632, 2.225, 20.321], [1.058, 5.81, 18.216], [7.616, 1.224, 15.793], [0.112, 7.151, 23.841], [1.631, 8.835, 17.262], [3.851, 1.253, 20.482], [8.862, 0.743, 24.265], [8.49, 9.843, 20.58], [7.116, 5.676, 22.458], [1.861, 4.563, 22.748], [3.616, 3.152, 22.262], [9.01, 9.783, 15.016], [3.39, 2.836, 19.315], [7.632, 9.528, 16.313], [6.445, 9.618, 14.461], [3.238, 6.765, 14.31], [1.895, 5.305, 20.756], [1.682, 7.107, 15.4], [8.679, 5.013, 20.618], [7.836, 4.798, 13.948], [6.696, 4.821, 15.395], [8.836, 3.241, 14.141], [6.254, 8.067, 12.806], [0.653, 2.363, 12.407], [2.558, 2.161, 14.141], [10.154, 7.819, 14.997], [9.099, 6.062, 14.524], [0.328, 1.472, 15.388], [5.829, 1.606, 16.523], [1.832, 3.448, 16.354], [9.14, 9.023, 18.983], [3.076, 7.77, 19.329], [9.254, 7.208, 19.629], [4.976, 10.096, 12.501], [1.888, 10.503, 17.998], [2.576, 0.862, 16.441], [1.056, 1.768, 18.369]]}, "run_times": ["melt and quench of 2 cells with the learned potential PET-MAD, 64 runs (170 atoms): 2,197 to 5,024 s each on 4 vCPUs (AMD EPYC, Intel Xeon).", "r²SCAN relaxation, 128 runs (170 atoms): 110 to 1,292 s each on 16 vCPUs (AMD EPYC, Intel Xeon).", "HSE06 single point, 4 runs (170 atoms): 473 to 808 s each on 16 vCPUs (AMD EPYC, Intel Xeon)."]}